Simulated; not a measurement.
{"formula": "MnCo3", "space_group": "I4/mmm", "property": "orbital make-up of the electronic states", "method": {"name": "r²SCAN, with Löwdin's projections of the states", "program": "our DFT code", "known_error": "In our tests on 61 crystals, our DFT code and VASP agreed within 0.05 eV on a centre and 1 point on a share nine times in ten, but another choice of orbitals often changes a share by 10 to 60% of itself, and typically moves a centre by 0.1 eV, or by 0.3 for an early metal's d and 0.7 for a metal's p."}, "notes": ["Our DFT code projects the states on free atoms' orbitals, made orthogonal by Löwdin's method, and our own script averages over energy, so counts and shares are approximate.", "A shell's centre is the mean energy of the middle 80% of its filled states, over all its element's atoms, and its marks are the means around their 10% and 90% points. Its count includes its share of the bonds, so a formally empty shell has one too.", "Energies are from the Fermi level, and states are counted down to −12 eV. A shell may have gaps between its marks, so its centre is a mean and needn't be a level. Weight in a distant band can pull a mark far out, and the centre too.", "Densities of states are of both spins, and are converged to about 5%, except beside narrow peaks and in dips. Those at the Fermi level are averaged over about 0.1 eV, so beside a steep edge they take in its tail.", "The rest of the states lies in shells that aren't named, such as most elements' outer s, or in no orbital, as between the atoms. Most metals' empty p shells aren't projected on, so their neighbours' counts and shares take in part of that weight.", "The remaining notes are on the crystal's structure and ground state.", "r²SCAN puts the magnetic metals Cr, Fe and Co too low in energy beside many of their compounds, so one that has been made can seem unstable, most of all where that element is among its competing phases.", "r²SCAN can give a metal moments that are too large, or that the real one lacks, and can choose the wrong order."], "values": {"filled_shells": {"Mn 3d": {"electrons_per_atom": 5.7, "centre_eV": -2.5, "lower_mark_eV": -4.8, "upper_mark_eV": -0.9}, "Co 3d": {"electrons_per_atom": 7.8, "centre_eV": -2.67, "lower_mark_eV": -4.7, "upper_mark_eV": -0.9}}, "states_at_the_fermi_level_per_eV_per_atom": 0.62, "mean_states_per_eV_per_atom_in_ranges_from_the_fermi_level": {"−1.5 to 0 eV": 1.22, "−0.3 to 0 eV": 0.58, "0 to 0.3 eV": 0.82, "0 to 1.5 eV": 0.87}, "shares_at_the_fermi_level_percent": {"Co 3d": 68, "Mn 3d": 15, "the rest": 17}, "states_at_the_fermi_level_per_eV_per_atom_of_its_element": {"Mn 3d": 0.38, "Co 3d": 0.56}}, "structure": {"cell": {"a": 3.581, "c": 7.314}, "sites": [["Mn", "2a", 0, 0, 0], ["Co", "2b", 0, 0, 0.5], ["Co", "4d", 0, 0.5, 0.25]], "relaxed_in": "r²SCAN", "starting_structure": "a calculated one from the Open Quantum Materials Database"}, "ground_state": {"method": "r²SCAN", "program": "our DFT code", "energy_above_hull_meV_per_atom": 146, "magnetic_order": "ferromagnetic"}, "notes_on_the_results": {"notes": ["Within 1.5 eV of the Fermi level the density of states, per eV and atom and averaged over about 0.1 eV, is highest (1.85) at −1.30 eV. Within 1.5 eV of the Fermi level it is lowest (0.53) at −0.30 eV."]}, "run_times": {"this_property": ["Our DFT code, r²SCAN single point with density of states (4 atoms, 11×11×11 k-mesh, 20×20×20 k-mesh for the density of states, spin-polarised): 20 s on 16 vCPUs (Intel Xeon)."]}}